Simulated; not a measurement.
{"formula": "Na2S3", "space_group": "C2/c", "property": "relaxed structure and formation energy", "method": {"name": "r²SCAN", "program": "dft", "known_error": "On compounds other than oxides and halides in our tests, it missed measured formation enthalpies by 0.06 eV per atom and volumes by 1.6% on average. Its competing phases and elements may have used any of our builds. Put on one zero, their energies agreed within 0.13 meV per atom in nine of ten, but about one magnetic run in fifty ended in another state."}, "notes": ["A learned potential took the relaxation's first steps, and DFT finished it. No distortion of lower symmetry was looked for, except any that an order of spins or orbitals brings, so the crystal may be unstable against one.", "The hull is built from a list of measured and predicted phases of these elements, in the same method. Most of those were relaxed by a learned potential and then loosely by DFT, which in a few left the potential's cell as it was.", "A label such as S1 counts that element's sites, in the structure's order.", "The formation energy is relative to bcc Na and orthorhombic S₈.", "The gap in r²SCAN is typically 20 to 30% too narrow, by our tests."], "values": {"formation_energy_eV_per_atom": -0.822, "energy_above_hull_meV_per_atom": 7, "cohesive_energy_eV_per_atom": 3.02, "band_gap_eV": 1.3, "gap_is_direct": true, "least_direct_gap_eV": 1.3, "density_g_per_cm3": 2.18, "volume_Å3_per_atom": 21.69, "magnetic_order": "none", "dimensions_of_bonding": 3, "is_polar": false, "nearest_neighbours_Å": {"S–S": 2.1, "Na–S": 2.85}, "neighbours": {"Na": "7 S at 2.85 to 3.13 Å [1 more S at 3.57 Å]", "S1": "2 S at 2.10 Å (109° apart) and 4 Na (2 at 2.97 and 2 at 3.06 Å)", "S2": "1 S at 2.10 Å and 5 Na at 2.85 to 3.13 Å"}, "shortest_distances_of_other_pairs_Å": {"Na–Na": 3.47}, "lowest_mixture_of_other_formulas": [{"formula": "NaS2", "space_group": "I-42d", "share_of_atoms": 0.6, "formation_energy_eV_per_atom": -0.709, "structure_is_from": "the Materials Project"}, {"formula": "Na2S2", "space_group": "P6_3/mmc", "share_of_atoms": 0.4, "formation_energy_eV_per_atom": -1.007, "structure_is_from": "the Materials Project"}], "energy_above_that_mixture_meV_per_atom": 7}, "measured": ["Measured on Na2S3 (phase not stated): formation enthalpy -103.4 kcal/mol, or -0.8968 eV/atom (298 K).", "Measured on Na2S3 (phase not stated): formation enthalpy -103.4 kcal/mol (298 K)."], "structure": {"cell": {"a": 10.859, "b": 4.175, "c": 9.75, "beta": 101.06}, "sites": [["Na", "8f", 0.1317, 0.1593, 0.1072], ["S", "4e", 0, 0.674, 0.25], ["S", "8f", 0.1274, 0.383, 0.3843]], "relaxed_in": "r²SCAN", "before_relaxation": {"source": "a calculated one from the Open Quantum Materials Database", "space_group": "C2/c", "cell": {"a": 10.88, "b": 4.214, "c": 9.798, "beta": 101.6}, "sites": [["Na", "8f", 0.132, 0.165, 0.109], ["S", "4e", 0, 0.6841, 0.25], ["S", "8f", 0.1277, 0.3932, 0.3847]]}}, "notes_on_the_results": {"notes": ["Through its 7 S, Na shares a face with 1 Na, edges with 6 Na, and corners with 10 Na.", "An estimate puts this formula's other structure higher. It rests on a stored DFT result in the DFT code's r²SCAN+rVV10, shifted by a fit to the scale of the DFT code's r²SCAN. Only the shift depends on a structure that a learned potential relaxed. The nearest is in space group Cmc2_1, and is estimated to lie about 25 meV per atom higher.", "The relaxed crystal is itself among the listed phases, one from OQMD.", "No moments survive from a start with parallel spins.", "The band gap is direct, at Γ. The conduction bands are as low at a point near k = (1, 0.11, 0), to within 0.01 eV. Here k is in the reciprocal axes of the conventional cell."]}, "run_times": {"relaxation_and_ground_state": ["The learned potential PET-MAD, first guess at the structure, which DFT may not use (10 atoms): 13 s on 4 vCPUs (AMD EPYC).", "r²SCAN single point, 2 runs (10 atoms): 5 s (200 k-points) and 13 s (48 k-points, spin-polarised) on 4 vCPUs.", "r²SCAN relaxation (10 atoms, 48 k-points, 6 steps): 6 s on 4 vCPUs (AMD EPYC).", "r²SCAN single point with band energies, 2 runs (10 atoms, 48 k-points): 4 s (bands at 29 k-points) and 5 s (bands at 89 k-points) on 4 vCPUs (AMD EPYC).", "Together these used 3.1 vCPU-minutes."]}}